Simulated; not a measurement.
{"step": "CH2C(O)O* + O* → CHC(O)O* + OH*", "face": "Ru(10-15)", "about": "Part of a network of reactions for the thermal atomic layer deposition of Ru on itself. The slab was cut from the crystal at rev-vdW-DF2's lattice (a = 2.711, c = 4.276 Å), and is 7.2 Å thick, with its lowest 50% of atoms held. It has narrow (0001) terraces, between steps of both close-packed sorts. In rev-vdW-DF2's tests of this slab with Cl, CO and an adatom, a finer k-mesh than the energies' moved an energy of adsorption by up to 0.01 eV (0.6%), a wider cell (where the site was the same) by 0.01 eV (0.6%), and more held layers by 0.13 eV (7.0%), where the percentages are of those energies' mean size.", "method": "Plane-wave PAW DFT in our DFT code. rev-vdW-DF2 made the structures and vibrations, from starts that learned potentials proposed, and r²SCAN+rVV10, optB88-vdW and RPBE are single points on those structures. optB88-vdW is close kin to rev-vdW-DF2, so their agreement shows little, and RPBE has no dispersion, so it binds large fragments too weakly. A star marks what is adsorbed. Each fragment is alone in its cell on a clean face, where a film that grows is crowded and rough. Energies are electronic, with no zero-point energy unless they say so. The slab is Ru80, with its lowest 40 atoms held, in a cell of 1.35 nm² by 22.5 Å, with a dipole correction. Its k-mesh is 2×2 shifted for structures and 3×3 for energies, which are extrapolated from a Gaussian smearing of 0.2 eV. Each energy had a search for lower electronic states. rev-vdW-DF2's also tested for a magnet, and the other methods have spin only where it found one. Wavenumbers are with the slab held still, so by the reduced mass the stretch of a bond to one of its atoms is too low, by up to about half where that atom is much the lighter. Reactants and products are each at their lowest found, and apart, from runs that aren't among those timed here. Atoms count as bonded within 1.22 times the sum of their covalent radii plus 0.1 Å, and hollows of different stacking aren't told apart.", "search": "The learned potential PET-MAD began 18 scans and 40 guesses with the bonds half made, and refined the lowest, which it also tried at 24 other places. Another learned potential climbed from 32 copies of the lowest tops. DFT tried 3 of the lowest paths, and a lower one may exist. Moves between sites and conformers are taken to be faster than the step. One calculator jumped between all these structures, which is the likely cause of any warning on its trajectory's energy.", "known_errors": ["Against 15 barriers of small molecules on Ru, Rh, Ir and NiAl, derived from measurements (three are those of functionals that match molecular beams, one of them RPBE), the mean absolute error was 0.41 eV (46% of the mean size) in rev-vdW-DF2, 0.50 (55%) in r²SCAN+rVV10, 0.35 (39%) in optB88-vdW and 0.16 (18%) in RPBE. On average rev-vdW-DF2 put the 7 from the gas 0.56 eV (77%) too low, the 5 splittings on the surface 0.29 eV (31%) too low and the 3 recombinations 0.28 eV (22%) too high. In rev-vdW-DF2, 29 differences between them of over 0.2 eV (0.87 on average) were 58% off, and 86% had the right sign. So rev-vdW-DF2 missed our pass mark (0.2 eV and 25%, with differences under 50% off and 85% right in sign). RPBE met it. Trends between faces are barely tested. No measured case had a halogen, a precursor or a large ligand, or was on Mo or a silicide.", "A random 162 steps were searched again on PET-MAD alone, about three times as hard and from another seed. In rev-vdW-DF2 its top was over 0.1 eV lower (about 14% of a typical barrier) in 24, and that much higher in 11. Only 10 of the lower ones were converged saddles that lead to the products, and those were at most 0.5 eV lower.", "As a test of the program alone, VASP made r²SCAN+rVV10 single points on the same structures for 1099 steps of smaller fragments without spin. Its barriers differed from our DFT code's by a mean 0.004 eV (0.6% of their mean size), and by at most 0.03."], "outcome": "The top is a saddle that was converged on DFT's forces, with a negative curvature along its mode. DFT relaxations from its two sides gave the structures before and after it. Those could stop at 0.05 eV/Å, so either may be a shelf and no true minimum.", "top_above_the_reactants_eV": {"rev-vdW-DF2": 1.52, "r²SCAN+rVV10": 1.53, "optB88-vdW": 1.65, "RPBE": 1.94, "range": "0.42 eV, 25% of their mean size (0.13 eV without RPBE)"}, "reaction_energy_eV": {"rev-vdW-DF2": 0.36, "r²SCAN+rVV10": 0.28, "optB88-vdW": 0.45, "RPBE": 0.66, "range": "0.38 eV, 87% of their mean size (0.17 eV without RPBE)", "signs": "agree"}, "rates": {"about": "By transition-state theory, at kT/h over the highest in free energy of the top and the two sides, with no tunnelling, diffusion or count of equivalent paths. Where two fragments meet, a constant is per site, and is to be multiplied by both coverages. The adsorbate's atoms vibrate harmonically on a rigid slab, with imaginary modes and those under 50 cm⁻¹ raised to that, which understates the entropy of what is loosely bound.", "°C": [200, 300, 400], "forward": {"rev-vdW-DF2_zero_point_change_to_the_top_eV": -0.19, "rev-vdW-DF2_prefactor_over_the_top_at_300_°C_per_s": "8.4e+12", "log10_rate_constant_per_s": {"rev-vdW-DF2": [-1.3, 1.2, 3.0], "r²SCAN+rVV10": [-1.4, 1.2, 3.0], "optB88-vdW": [-2.7, 0.1, 2.1], "RPBE": [-5.8, -2.4, -0.1], "range": [4.5, 3.6, 3.1], "range_without_RPBE": [1.4, 1.1, 0.9]}}, "backward": {"rev-vdW-DF2_zero_point_change_to_the_top_eV": -0.14, "rev-vdW-DF2_prefactor_over_the_top_at_300_°C_per_s": "4.6e+12", "log10_rate_constant_per_s": {"rev-vdW-DF2": [1.7, 3.7, 5.0], "r²SCAN+rVV10": [0.8, 2.9, 4.4], "optB88-vdW": [1.3, 3.3, 4.7], "RPBE": [0.5, 2.6, 4.1], "range": [1.2, 1.1, 0.9], "range_without_RPBE": [0.9, 0.8, 0.6]}}}, "in_rev-vdW-DF2": {"apart": {"CH2C(O)O*": "C to 1 Ru; O to 1 Ru (×2)", "O*": "O to 2 Ru", "CHC(O)O*": "C to 3 Ru; C to 1 Ru; O to 2 Ru; O to 1 Ru", "OH*": "O to 2 Ru"}, "along_the_path": {"before": {"eV_against_the_top_on_the_structures_mesh": -1.52, "parting_C1–H3_Å": 1.1, "forming_H3–O7_Å": 2.92, "bonded": "C to 1 Ru; O to 1 Ru; O to 2 Ru (×2)"}, "top": {"eV_against_the_top_on_the_structures_mesh": 0.0, "parting_C1–H3_Å": 1.44, "forming_H3–O7_Å": 1.35, "bonded": "C to 2 Ru; O to 1 Ru; O to 2 Ru (×2)"}, "after": {"eV_against_the_top_on_the_structures_mesh": -1.07, "parting_C1–H3_Å": 3.31, "forming_H3–O7_Å": 0.98, "bonded": "C to 3 Ru; C to 1 Ru; O to 1 Ru; O to 2 Ru (×2)"}}, "at_the_top": {"bonds_to_the_slab_Å": {"C1–Ru(s)": [2.14, 2.53], "O5–Ru(s)": [2.04], "O6–Ru(s)": [2.13, 2.22], "O7–Ru(s)": [2.01, 2.05]}, "own_bonds_Å": {"C1–H2": 1.11, "C1–C4": 1.44, "C4–O5": 1.3, "C4–O6": 1.34}, "bader_charge_e": -1.77, "bader_charges_e": {"C1": -0.41, "H2": 0.05, "H3": 0.38, "C4": 1.24, "O5": -1.07, "O6": -1.05, "O7": -0.92}, "work_function_eV": {"clean": 4.87, "with_it": 5.14}, "d_band_centre_of_the_bonded_atoms_when_clean_eV": -1.42, "largest_move_of_a_slab_atom_Å": 0.1, "wavenumbers_cm-1": "1679i 123 138 218 276 304 319 329 379 506 586 623 629 697 887 1067 1178 1190 1224 1313 2874", "structure_Å": "C1 0.00 0.00 0.78; H2 0.00 -0.98 1.30; H3 -1.28 0.47 1.23; C4 1.24 0.70 0.98; O5 2.29 0.14 1.52; O6 1.32 2.01 0.68; O7 -2.62 0.51 1.43; Ru(s) 1.14 -0.37 -1.45; Ru(s) -1.19 0.72 -0.84; Ru(s) 3.51 -0.11 -0.10; Ru(s) 0.85 2.35 -1.46; Ru(s) 3.20 2.60 -0.14; Ru(s) -3.36 1.86 0.07; Ru(s) -3.16 -0.82 0.02"}}, "run_times": ["a search for a fragment's poses with the learned potential PET-MAD (86 atoms): 745 s on 16 vCPUs (Intel Xeon).", "a search for a step's saddles with the learned potential PET-MAD (87 atoms): 2,377 s on 16 vCPUs (Intel Xeon).", "rev-vdW-DF2 search for a saddle and its ends in our DFT code, with the learned potential PET-MAD choosing the steps, 2 runs (87 atoms): 706 to 794 s each on 16 vCPUs (AMD EPYC).", "rev-vdW-DF2 relaxation of a slab in our DFT code (80 atoms): 45 s on 16 vCPUs (AMD EPYC).", "rev-vdW-DF2 single point on a slab in our DFT code, with a search for lower electronic states, 3 runs (80 to 87 atoms): 29 to 474 s each on 16 vCPUs (AMD EPYC).", "r²SCAN+rVV10 single point on a slab in our DFT code, with a search for lower electronic states, 2 runs (80 to 87 atoms): 156 to 229 s each on 16 vCPUs (AMD EPYC).", "optB88-vdW single point on a slab in our DFT code, with a search for lower electronic states, 2 runs (80 to 87 atoms): 54 to 69 s each on 16 vCPUs (AMD EPYC).", "RPBE single point on a slab in our DFT code, with a search for lower electronic states, 2 runs (80 to 87 atoms): 37 to 151 s each on 16 vCPUs (AMD EPYC, Intel Xeon).", "searches for saddles and their ends with a learned potential, and not DFT (87 atoms): 17 s on one shared H100.", "rev-vdW-DF2 force constants of an adsorbate by finite differences in our DFT code, 2 runs (87 atoms): 799 to 877 s each on 16 vCPUs (AMD EPYC, Intel Xeon)."]}